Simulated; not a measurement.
{"formula": "AgSc(SeO4)2", "space_group": "C2/m", "property": "Seebeck coefficient against doping and temperature", "of": {"carriers": "holes"}, "method": {"name": "Boltzmann equation at a constant relaxation time, on r²SCAN's bands with spin–orbit coupling", "program": "The DFT code and BoltzTraP2 26.3.1", "known_error": "In our only tests with gaps over 1 eV in r²SCAN, on three oxides and TiCoSb, whose gaps reach 2.2 eV, it fell short of all 14 measured coefficients, typically by a third."}, "notes": ["BoltzTraP2 interpolated the bands from 221 k-points that symmetry leaves distinct, and misses further points near the edges by about 1 meV.", "Each mass is that of one parabolic band with as many holes and the same conductivity or Seebeck coefficient.", "The values without an axis are for grains of all orientations side by side. In so low a symmetry the axes are the conductivity's principal ones, which are found anew at each doping and temperature.", "While one sign of carrier conducts, the coefficient depends on how the relaxation time changes with energy, and not on its length. The second set of values has scattering in proportion to the density of states, which in doped crystals missed measurements by more, nearly always falling short, and sometimes had the wrong sign.", "The highest power factor is sought among the dopings of 10¹⁷ to 10²¹ per cm³ that give the coefficient the carriers' own sign, and leave the Fermi level within 0.5 eV of the gap.", "Doping only moves the Fermi level in the static crystal's bands, which is crude at 10²¹ per cm³. Phonon drag and polarons are left out, and whether the crystal can be so doped or so heated isn't calculated.", "The remaining notes are on the crystal's structure and ground state.", "r²SCAN puts Cu's and Ag's filled d levels too high, so such a compound's gap is typically 0.8 to 1.5 eV too narrow, and can close."], "caution": "Some of these results are doubtful; see the notes after them.", "values": {"net_doping_per_cm3": [1e+18, 1e+19, 1e+20, 1e+21], "seebeck_coefficient_microvolt_per_K": {"300 K": [727, 529, 332, 146], "600 K": [782, 583, 385, 185], "900 K": [799, 601, 402, 199]}, "seebeck_coefficient_with_scattering_by_density_of_states_microvolt_per_K": {"300 K": [657, 459, 263, 87], "600 K": [755, 556, 359, 168], "900 K": [795, 597, 399, 202]}, "seebeck_coefficient_by_axis_microvolt_per_K": {"best conducting": {"300 K": [730, 532, 336, 151], "600 K": [785, 587, 388, 188], "900 K": [800, 601, 402, 200]}, "second": {"300 K": [736, 538, 341, 156], "600 K": [790, 591, 393, 193], "900 K": [808, 610, 411, 209]}, "third": {"300 K": [706, 508, 310, 115], "600 K": [759, 560, 362, 160], "900 K": [780, 581, 382, 180]}}, "conductivity_over_relaxation_time_1e18_per_ohm_m_s": {"300 K": [0.0044, 0.044, 0.43, 3.5], "600 K": [0.0024, 0.024, 0.24, 2.1], "900 K": [0.0016, 0.016, 0.16, 1.5]}, "conductivity_over_relaxation_time_by_axis_1e18_per_ohm_m_s": {"best conducting": {"300 K": [0.0067, 0.067, 0.65, 5.5], "600 K": [0.0038, 0.038, 0.37, 3.3], "900 K": [0.0026, 0.026, 0.26, 2.4]}, "second": {"300 K": [0.0037, 0.037, 0.36, 3.1], "600 K": [0.0022, 0.022, 0.22, 1.9], "900 K": [0.0016, 0.015, 0.15, 1.4]}, "third": {"300 K": [0.0028, 0.028, 0.27, 2.0], "600 K": [0.0013, 0.013, 0.13, 1.0], "900 K": [0.00079, 0.0079, 0.078, 0.68]}}, "fermi_level_below_the_valence_band_top_eV": {"300 K": [-0.16, -0.1, -0.04, 0.03], "600 K": [-0.39, -0.27, -0.15, -0.02], "900 K": [-0.62, -0.44, -0.27, -0.08]}, "conductivity_mass_in_electron_masses": {"300 K": [6.4, 6.4, 6.5, 8.0], "600 K": [12, 12, 12, 13], "900 K": [17, 17, 17, 19]}, "seebeck_mass_in_electron_masses": {"300 K": [6.1, 6.1, 6.1, 5.8], "600 K": [4.7, 4.7, 4.6, 4.2], "900 K": [3.6, 3.6, 3.5, 3.2]}, "highest_power_factor_over_relaxation_time_1e10_W_per_m_K2_s": {"300 K": 7.9, "600 K": 7.2, "900 K": 5.9}, "doping_at_that_power_factor_per_cm3": {"300 K": 6e+20, "600 K": 9e+20, "900 K": 1e+21}, "seebeck_coefficient_at_that_power_factor_microvolt_per_K": {"300 K": 184, "600 K": 198, "900 K": 203}, "gap_of_these_bands_eV": 2.53}, "structure": {"cell": {"a": 8.59, "b": 5.611, "c": 7.308, "beta": 91.4}, "sites": [["Ag", "2a", 0, 0, 0], ["Sc", "2c", 0, 0, 0.5], ["Se", "4i", 0.3531, 0, 0.2694], ["O", "4i", 0.233, 0, 0.4414], ["O", "4i", 0.2693, 0, 0.0695], ["O", "8j", 0.0337, 0.2614, 0.7061]], "relaxed_in": "r²SCAN", "starting_structure": "a calculated one, made by putting other elements into a structure from the Materials Project or the Crystallography Open Database and relaxing it with the learned potential PET-OMat"}, "ground_state": {"method": "r²SCAN", "program": "dft", "energy_above_hull_meV_per_atom": 12, "magnetic_order": "none"}, "notes_on_the_results": {"notes": ["The holes are so heavy that they may hop rather than move in bands, which the calculation assumes.", "The bands have a gap of 2.53 eV, against a gap of 2.58 eV without spin–orbit coupling.", "Within 0.3 eV of their top, the valence bands have maxima at the zone-boundary point k = (0.5, 0.5, −0.5) (2 valleys). Here k is in the reciprocal axes of the conventional cell. Valleys with a barrier of under 15 meV between them count as one."]}, "run_times": {"this_property": ["r²SCAN+SOC single point with band energies, 3 runs (12 atoms, 48 k-points): from 14 s (bands at 72 k-points) to 23 s (bands at 142 k-points) on 16 vCPUs (AMD EPYC), summing to 51 s.", "BoltzTraP2, band interpolation and Boltzmann transport (12 atoms, 6 bands, 221 irreducible k-points): 5 s on 4 vCPUs (AMD EPYC).", "BoltzTraP2, band interpolation and search for valleys (12 atoms, 6 bands, 221 irreducible k-points): 3 s on 4 vCPUs (AMD EPYC).", "Together these used 14 vCPU-minutes."]}}